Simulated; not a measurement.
{"formula": "Ga2Se3", "space_group": "Cc", "property": "surface energy and band edges", "of": {"face": "(1 0 0)", "terminations": ["Se, with Ga at 1.03 Å beneath it as cut", "Ga, with 2 Se at 0.69 Å and Ga at 2.98 Å beneath it as cut"]}, "method": {"name": "r²SCAN on a slab", "program": "our DFT code"}, "notes": ["The cut isn't flat, but goes round some atoms.", "The cut breaks 7.6 Ga–Se (2.45 to 2.47 Å) bonds per nm², for the two new faces together.", "The slab's two sides differ, so its energy and stress are their means, and any pair of numbers is in the order of the terminations.", "The slab is bare and stoichiometric. A learned potential (PET-OMat) chose its cut.", "The remaining notes are on the crystal's structure and ground state.", "The gap in r²SCAN is typically 20 to 30% too narrow, by our tests."], "caution": "Some of these results are doubtful; see the notes after them.", "structure": {"cell": {"a": 6.727, "b": 11.827, "c": 6.695, "beta": 108.64}, "sites": [["Ga", "4a", 0, 0.0852, 0], ["Ga", "4a", 0.0321, 0.2512, 0.5035], ["Se", "4a", 0.1341, 0.4146, 0.3634], ["Se", "4a", 0.145, 0.2566, 0.8899], ["Se", "4a", 0.1619, 0.0781, 0.3851]], "relaxed_in": "r²SCAN", "starting_structure": "a measured one from the Crystallography Open Database", "slab": {"atoms": 60, "thickness_A": 19.1, "surface_cell": {"a": 6.7, "b": 11.83, "gamma": 90.0}}}, "values": {"mean_surface_energy_J_per_m2": null, "ionisation_energy_eV": null, "electron_affinity_eV": null}, "ground_state": {"method": "r²SCAN", "program": "our DFT code", "energy_above_hull_meV_per_atom": 0, "magnetic_order": "none"}, "notes_on_the_results": {"notes": ["As cut, the slab has an electric field inside, from a polar cut or from charge that passes between its sides, and it wasn't relaxed. Another termination of this face needn't have one. Such a field tilts a slab's levels, and makes its energy depend on its thickness. So its figures are unreliable, and none is given as a value.", "The remaining notes are on the crystal's structure and ground state.", "Only estimates put some other structures of this formula higher, so one may still be lower. They rest partly on a stored DFT result in VASP's r²SCAN, shifted by a fit to the scale of our DFT code's r²SCAN, and partly on a structure that a learned potential relaxed, and DFT didn't."], "on_the_method": {"known_error": "None applies, since it gives no value."}}, "run_times": {"this_property": ["The learned potential PET-OMat, screening and relaxations of candidate slabs, 4 runs (at most 128 atoms): from 1.7 min (1 face) to 8.8 min (14 faces) on 16 vCPUs, summing to 15 min.", "Our DFT code, r²SCAN relaxation in a fixed cell, 7 runs (cell with vacuum): from 57 s (30 atoms, 9 k-points, 4 steps) to 10 min (30 atoms, 36 k-points, 4 steps) on 16 vCPUs, summing to 28 min.", "Our DFT code, r²SCAN single point, 8 runs: from 7 s (10 atoms, 54 k-points) to 51 s (30 atoms, 9 k-points, cell with vacuum) on 4 vCPUs (AMD EPYC), summing to 3.0 min.", "Our DFT code, r²SCAN single point, 19 runs: from 11 s (20 atoms, 36 k-points) to 11 min (50 atoms, 63 k-points, cell with vacuum) on 16 vCPUs, summing to 70 min.", "Our DFT code, r²SCAN single point (100 atoms, 35 k-points, cell with vacuum): 29 min on 32 vCPUs (AMD EPYC).", "Our DFT code, r²SCAN single point with band energies, 3 runs (40 atoms, bands at 20 k-points, cell with vacuum): from 94 s (9 k-points) to 25 min (72 k-points) on 16 vCPUs, summing to 29 min.", "Our DFT code, r²SCAN single point with band energies, 2 runs (10 atoms, bands at 1 k-point): 6 s (3×3×3 k-mesh) and 7 s (36 k-points) on 4 vCPUs (AMD EPYC).", "Our DFT code, HSE06 single point with band energies (10 atoms, 36 k-points, bands at 1 k-point): 79 s on 16 vCPUs (Intel Xeon).", "Our DFT code, HSE06 single point, 3 runs (30 atoms, cell with vacuum): from 5.1 min (4 k-points) to 12 min (9 k-points) on 16 vCPUs (AMD EPYC), summing to 24 min.", "Together these used 60 vCPU-hours.", "These runs were for 7 cuts of its faces together."]}}